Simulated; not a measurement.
{"formula": "ZrTaMoIr", "space_group": "F-43m", "property": "relaxed structure and formation energy", "method": {"name": "r²SCAN", "program": "dft", "known_error": "On alloys and other crystals with few anions or none in our tests, it missed measured formation enthalpies by 0.05 eV per atom and volumes by 1.5% on average. Its competing phases and elements may have used any of our builds. Put on one zero, their energies agreed within 0.13 meV per atom in nine of ten, but about one magnetic run in fifty ended in another state."}, "notes": ["A learned potential took the relaxation's first steps, and DFT finished it. No distortion of lower symmetry was looked for, except any that an order of spins or orbitals brings, so the crystal may be unstable against one.", "The values with spin–orbit coupling rest on a further run, with no atom moved. All the others leave it out.", "The hull is built from a list of measured and predicted phases of these elements, in the same method. Most of those were relaxed by a learned potential and then loosely by DFT, which in a few left the potential's cell as it was.", "In our tests the cohesive energies of 22 transition metals missed by 0.4 eV per atom on average, and a compound carries its elements' errors in proportion.", "The states at the Fermi level are averaged over about 0.1 eV.", "The formation energy is relative to ω-Zr (lower in r²SCAN than its usual form), bcc Ta, bcc Mo and fcc Ir.", "Our list of phases has no other structure of this formula, so none was compared."], "structure": {"cell": {"a": 6.479}, "sites": [["Zr", "4a", 0, 0, 0], ["Ta", "4b", 0.5, 0.5, 0.5], ["Mo", "4c", 0.25, 0.25, 0.25], ["Ir", "4d", 0.75, 0.75, 0.75]], "relaxed_in": "r²SCAN", "before_relaxation": {"source": "a calculated one from the Alexandria database", "space_group": "F-43m", "cell": {"a": 6.512}, "sites": [["Zr", "4a", 0, 0, 0], ["Ta", "4b", 0.5, 0.5, 0.5], ["Mo", "4c", 0.25, 0.25, 0.25], ["Ir", "4d", 0.75, 0.75, 0.75]]}}, "values": {"formation_energy_eV_per_atom": -0.55, "energy_above_hull_meV_per_atom": 45, "cohesive_energy_eV_per_atom": 7.15, "band_gap_eV": 0.0, "states_at_fermi_level_per_eV_per_atom": 0.26, "unenhanced_sommerfeld_coefficient_mJ_per_K2_per_mol_of_atoms": 0.6, "density_g_per_cm3": 13.69, "volume_Å3_per_atom": 17.0, "magnetic_order": "none", "formation_energy_with_spin_orbit_eV_per_atom": -0.559, "band_gap_with_spin_orbit_eV": 0.0, "states_at_fermi_level_with_spin_orbit_per_eV_per_atom": 0.22, "dimensions_of_bonding": 3, "is_polar": false, "nearest_neighbours_Å": {"Ta–Ir": 2.81, "Ta–Mo": 2.81, "Zr–Mo": 2.81}, "neighbours": {"Zr": "4 Mo at 2.81 Å, 4 Ir at 2.81 Å and 6 Ta at 3.24 Å", "Ta": "4 Mo at 2.81 Å, 4 Ir at 2.81 Å and 6 Zr at 3.24 Å", "Mo": "4 Zr at 2.81 Å, 4 Ta at 2.81 Å and 6 Ir at 3.24 Å", "Ir": "4 Ta at 2.81 Å, 4 Zr at 2.81 Å and 6 Mo at 3.24 Å"}, "lowest_mixture_of_other_formulas": [{"formula": "Ta6Mo5Ir", "space_group": "Immm", "share_of_atoms": 0.375, "formation_energy_eV_per_atom": -0.337, "structure_is_from": "Alexandria"}, {"formula": "ZrIr", "space_group": "Cmcm", "share_of_atoms": 0.344, "formation_energy_eV_per_atom": -0.972, "structure_is_from": "the Materials Project"}, {"formula": "Ta2Mo3", "space_group": "I4/mmm", "share_of_atoms": 0.156, "formation_energy_eV_per_atom": -0.199, "structure_is_from": "Alexandria"}, {"formula": "Zr5Ir3", "space_group": "P6_122", "share_of_atoms": 0.125, "formation_energy_eV_per_atom": -0.825, "structure_is_from": "the Materials Project"}], "energy_above_that_mixture_meV_per_atom": 45}, "notes_on_the_results": {"notes": ["No lower state came from starting with parallel spins.", "Its electrons could fill whole bands, but these overlap the next by at least 0.80 eV."]}, "run_times": {"relaxation_and_ground_state": ["The learned potential PET-MAD, first guess at the structure, which DFT may not use (4 atoms): 13 s on 4 vCPUs (AMD EPYC).", "r²SCAN single point, 4 runs (4 atoms): from 5 s (8×8×8 k-mesh, light settings) to 8 s (8×8×8 k-mesh, spin-polarised, light settings) on 4 vCPUs, summing to 26 s.", "r²SCAN relaxation, 2 runs (4 atoms, 4 steps): 7 s (8×8×8 k-mesh) and 21 s (15×15×15 k-mesh) on 4 vCPUs (AMD EPYC).", "r²SCAN single point with band energies (4 atoms, 9×9×9 k-mesh, bands at 108 k-points): 10 s on 4 vCPUs (AMD EPYC).", "r²SCAN single point with density of states (4 atoms, 2,000 k-points): 13 s on 4 vCPUs (AMD EPYC).", "r²SCAN+SOC single point with density of states (4 atoms, 2,000 k-points): 9 s on 16 vCPUs (AMD EPYC).", "Together these used 8.4 vCPU-minutes."]}}